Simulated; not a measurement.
{"formula": "Cr3Mn", "space_group": "Immm", "property": "plasma frequency and Fermi velocity", "method": {"name": "r²SCAN", "program": "The DFT code and BoltzTraP2 26.3.1", "known_error": "In our tests on 28 metals, its plasma frequencies missed the measured ones by 13% in the median and were mostly too high, most of all in the magnets Fe and FeSn, at 1.7 and 2.6 times the measured."}, "notes": ["BoltzTraP2 interpolated the bands from 322 irreducible k-points. The sums over the Fermi surface are at 300 K, without spin–orbit coupling. The plasma frequency is Drude's, unscreened. All electrons are taken to have one mean free path λ, which isn't calculated. Correlations that make electrons heavier are left out.", "These are the figures of the magnetic order that is given, and can change much with that order.", "The remaining notes are on the crystal's structure and ground state.", "r²SCAN puts the magnetic metals Cr, Fe and Co too low in energy beside many of their compounds, so one that has been made can seem unstable, most of all where that element is among its competing phases.", "r²SCAN can give a metal moments that are too large, or that the real one lacks, and can choose the wrong order.", "r²SCAN's large moments on Cr made several metals' volumes over 5% too large in our tests."], "caution": "The crystal's structure or ground state is in some doubt; see the notes after the results.", "values": {"plasma_frequency_eV": 3.24, "rms_fermi_velocity_1e5_m_per_s": 2.93, "resistivity_times_mean_free_path_1e-16_ohm_m2": 15.4, "lowest_plasma_frequency_eV": 2.49, "highest_plasma_frequency_eV": 3.62, "resistivity_times_mean_free_path_along_best_axis_1e-16_ohm_m2": 12.5, "resistivity_times_mean_free_path_along_worst_axis_1e-16_ohm_m2": 25.9}, "structure": {"cell": {"a": 2.982, "b": 4.275, "c": 8.549}, "sites": [["Cr", "2a", 0, 0, 0], ["Cr", "4j", 0.5, 0, 0.2493], ["Mn", "2c", 0.5, 0.5, 0]], "relaxed_in": "r²SCAN", "starting_structure": "a calculated one from the Alexandria database"}, "ground_state": {"method": "r²SCAN", "program": "dft", "energy_above_hull_meV_per_atom": 41, "magnetic_order": "antiferromagnetic"}, "notes_on_the_results": {"notes": ["The plasma frequency is 3.62 eV along b, 3.51 along c and 2.49 along a, with a root mean square of 3.24. On their own k-mesh, these sums have 0.64 states per eV and atom at the Fermi level.", "The resistivity times λ is 12.5 × 10⁻¹⁶ Ω m² along b, 13.2 along c and 25.9 along a, with a harmonic mean of 15.4.", "The remaining notes are on the crystal's structure and ground state.", "Another structure of this formula, one built by analogy in space group Fm-3m, lies 9 meV per atom below the crystal."]}, "run_times": {"this_property": ["r²SCAN single point with band energies, 3 runs (8 atoms, 768 k-points, spin-polarised): from 12 s (bands at 130 k-points) to 26 s (bands at 322 k-points) on 16 vCPUs (Intel Xeon), summing to 59 s.", "BoltzTraP2, band interpolation and Boltzmann transport, 2 runs (8 atoms): 8 s (14 bands, 130 irreducible k-points) and 10 s (16 bands, 322 irreducible k-points) on 4 vCPUs (AMD EPYC).", "Together these used 17 vCPU-minutes."]}}